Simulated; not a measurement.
{"formula": "Y8Cu3Si3S21", "space_group": "P2_1", "property": "relaxed structure and formation energy", "method": {"name": "r²SCAN", "program": "dft", "known_error": "On compounds other than oxides and halides in our tests, it missed measured formation enthalpies by 0.06 eV per atom and volumes by 1.6% on average. Its competing phases and elements may have used any of our builds. Put on one zero, their energies agreed within 0.13 meV per atom in nine of ten, but about one magnetic run in fifty ended in another state."}, "notes": ["A learned potential took the relaxation's first steps, and DFT finished it. No distortion of lower symmetry was looked for, except any that an order of spins or orbitals brings, so the crystal may be unstable against one.", "The hull is built from a list of measured and predicted phases of these elements, in the same method. Most of those were relaxed by a learned potential and then loosely by DFT, which in a few left the potential's cell as it was.", "In our tests the cohesive energies of 22 transition metals missed by 0.4 eV per atom on average, and a compound carries its elements' errors in proportion.", "A label such as Y1 counts that element's sites, in the structure's order.", "Its gap is called direct or indirect in the zone of the magnetic cell, which is twice as large as the crystal's primitive cell and folds its bands.", "r²SCAN can choose the wrong magnetic order, or give one to a crystal that really has none."], "caution": "Some of these results are doubtful; see the notes after them.", "values": {"formation_energy_eV_per_atom": -1.584, "energy_above_hull_meV_per_atom": 64, "cohesive_energy_eV_per_atom": 5.03, "band_gap_eV": 0.29, "gap_is_direct": true, "least_direct_gap_eV": 0.29, "density_g_per_cm3": 3.76, "volume_Å3_per_atom": 20.93, "magnetic_order": "antiferromagnetic", "kind_of_order_is_decided_in_this_method": true, "net_moment_μB_per_formula_unit": 0.0, "dimensions_of_bonding": 3, "is_polar": true, "nearest_neighbours_Å": {"Si–S": 2.09, "Cu–S": 2.16, "Y–S": 2.71}, "neighbours": {"Y1 and Y2": "8 S at 2.71 to 3.45 Å and 1 Cu at 3.25 to 3.42 Å [more S from 3.89 Å]", "Y3 and Y5": "7 S at 2.72 to 3.06 Å [more S from 3.74 Å]", "Y4": "8 S at 2.73 to 3.33 Å and 1 Cu at 3.33 Å", "Y6": "8 S (7 at 2.71 to 2.93 and 1 at 3.43 Å) [1 more S at 4.04 Å]", "Y7": "8 S at 2.75 to 3.05 Å and 1 Cu at 3.09 Å", "Y8": "8 S (7 at 2.72 to 3.02 and 1 at 3.65 Å), 1 Cu at 3.09 Å and 1 Si at 3.53 Å [1 more S at 4.21 Å]", "Cu1": "5 S (2 at 2.25, 1 at 2.26 and 2 at 3.14 Å), 2 Cu at 2.57 and 2.68 Å and 3 Y (1 at 3.09, 1 at 3.25 and 1 at 3.33 Å) [1 more S at 3.48 Å]", "Cu2": "6 S (4 at 2.24 to 2.30 and 2 at 3.11 to 3.17 Å), 1 Cu at 2.57 Å and 1 Y at 3.09 Å", "Cu3": "4 S (2 at 2.16, 1 at 2.29 and 1 at 3.15 Å) and 1 Cu at 2.68 Å [CuS₄, with angles of 87 to 145°; 3 more S at 3.71 to 3.81 Å]", "Si1, Si2 and Si3": "4 S at 2.09 to 2.15 Å [SiS₄ tetrahedron, angles 102 to 119°]", "S1": "2 Cu at 2.16 and 3.14 Å and 3 Y (1 at 2.73, 1 at 2.74 and 1 at 3.31 Å)", "S2": "1 Cu at 2.30 Å and 4 Y (2 at 2.75, 1 at 2.78 and 1 at 3.45 Å)", "S3 and S8": "1 Cu at 2.25 to 2.27 Å and 3 Y at 2.72 to 2.96 Å", "S4, S5, S6, S14, S15, S16, S20 and S21": "1 Si at 2.13 to 2.15 Å and 3 Y at 2.74 to 3.16 Å", "S7": "1 Cu at 2.16 Å and 3 Y (2 at 2.71 and 1 at 3.33 Å)", "S9 and S10": "2 Cu (1 at 2.25 to 2.29 and 1 at 3.11 to 3.14 Å) and 4 Y (3 at 2.76 to 2.84 and 1 at 3.43 to 3.65 Å)", "S11": "2 Cu at 2.26 and 2.28 Å (69° apart) and 3 Y (1 at 2.77, 1 at 2.82 and 1 at 3.05 Å)", "S12": "2 Cu at 2.24 and 3.15 Å and 3 Y (1 at 2.78, 1 at 2.81 and 1 at 2.85 Å)", "S13, S17, S18 and S19": "1 Si at 2.09 to 2.12 Å and 2 Y at 2.76 to 2.99 Å"}, "shortest_distances_of_other_pairs_Å": {"Y–Si": 3.49}, "lowest_mixture_of_other_formulas": [{"formula": "Y3CuSiS7", "space_group": "P6_3", "share_of_atoms": 0.914, "formation_energy_eV_per_atom": -1.771, "structure_is_from": "the Materials Project"}, {"formula": "S", "share_of_atoms": 0.041}, {"formula": "Cu3SiS4", "space_group": "I-42m", "share_of_atoms": 0.025, "formation_energy_eV_per_atom": -0.536, "structure_is_from": "Alexandria"}, {"formula": "SiS2", "space_group": "Ibam", "share_of_atoms": 0.019, "formation_energy_eV_per_atom": -0.759, "structure_is_from": "the Materials Project"}], "energy_above_that_mixture_meV_per_atom": 64}, "structure": {"cell": {"a": 9.633, "b": 17.848, "c": 9.871, "beta": 120.3}, "sites": [["Y", "2a", 0.1623, 0, 0.2862], ["Y", "2a", 0.1364, 0.3308, 0.2646], ["Y", "2a", 0.1461, 0.6528, 0.2825], ["Y", "2a", 0.2178, 0.3373, 0.8588], ["Y", "2a", 0.2375, 0.993, 0.8844], ["Y", "2a", 0.2248, 0.6615, 0.871], ["Y", "2a", 0.3632, 0.166, 0.6314], ["Y", "2a", 0.3633, 0.8292, 0.6426], ["Cu", "2a", 0.014, 0.8809, 0.5194], ["Cu", "2a", 0.0287, 0.2384, 0.5058], ["Cu", "2a", 0.0423, 0.5286, 0.5188], ["Si", "2a", 0.3266, 0.8035, 0.1715], ["Si", "2a", 0.3352, 0.4666, 0.1713], ["Si", "2a", 0.3459, 0.1369, 0.172], ["S", "2a", 0.0846, 0.5083, 0.3265], ["S", "2a", 0.1002, 0.186, 0.337], ["S", "2a", 0.1068, 0.8594, 0.3547], ["S", "2a", 0.0982, 0.7501, 0.0345], ["S", "2a", 0.1123, 0.088, 0.0315], ["S", "2a", 0.1009, 0.4209, 0.0248], ["S", "2a", 0.1409, 0.5183, 0.7694], ["S", "2a", 0.1432, 0.1929, 0.7541], ["S", "2a", 0.1654, 0.8477, 0.7729], ["S", "2a", 0.2316, 0.0238, 0.5989], ["S", "2a", 0.2291, 0.3249, 0.5799], ["S", "2a", 0.2138, 0.686, 0.588], ["S", "2a", 0.3401, 0.9206, 0.1752], ["S", "2a", 0.338, 0.2571, 0.1629], ["S", "2a", 0.3387, 0.5863, 0.171], ["S", "2a", 0.4148, 0.7527, 0.3984], ["S", "2a", 0.4352, 0.093, 0.4009], ["S", "2a", 0.4256, 0.4192, 0.3959], ["S", "2a", 0.4742, 0.0952, 0.0671], ["S", "2a", 0.4735, 0.7539, 0.0898], ["S", "2a", 0.476, 0.4213, 0.0799]], "relaxed_in": "r²SCAN", "before_relaxation": {"source": "a calculated one from the Materials Project", "space_group": "P2_1", "cell": {"a": 9.818, "b": 17.298, "c": 9.871, "beta": 119.79}, "sites": [["Y", "2a", 0.1312, 0, 0.2651], ["Y", "2a", 0.1315, 0.335, 0.2712], ["Y", "2a", 0.1338, 0.6632, 0.2727], ["Y", "2a", 0.2344, 0.3363, 0.8533], ["Y", "2a", 0.2348, 0.9985, 0.8685], ["Y", "2a", 0.2359, 0.6636, 0.8598], ["Y", "2a", 0.3587, 0.1692, 0.6263], ["Y", "2a", 0.3635, 0.8349, 0.6308], ["Cu", "2a", 0.0002, 0.8457, 0.5008], ["Cu", "2a", 0.0031, 0.1834, 0.4991], ["Cu", "2a", 0.0125, 0.5135, 0.5038], ["Si", "2a", 0.3271, 0.8077, 0.1625], ["Si", "2a", 0.3362, 0.4709, 0.169], ["Si", "2a", 0.3381, 0.1382, 0.1708], ["S", "2a", 0.0857, 0.5061, 0.3273], ["S", "2a", 0.0908, 0.1737, 0.3314], ["S", "2a", 0.0924, 0.8431, 0.3352], ["S", "2a", 0.1052, 0.7521, 0.02], ["S", "2a", 0.1082, 0.0898, 0.0217], ["S", "2a", 0.108, 0.4223, 0.0215], ["S", "2a", 0.16, 0.5083, 0.7595], ["S", "2a", 0.1618, 0.1752, 0.7567], ["S", "2a", 0.1654, 0.8429, 0.7583], ["S", "2a", 0.2494, 0.0095, 0.5898], ["S", "2a", 0.2553, 0.3325, 0.5874], ["S", "2a", 0.2551, 0.6821, 0.5927], ["S", "2a", 0.3265, 0.928, 0.1625], ["S", "2a", 0.3328, 0.2612, 0.1656], ["S", "2a", 0.3353, 0.5936, 0.1658], ["S", "2a", 0.4117, 0.7573, 0.3902], ["S", "2a", 0.4128, 0.0894, 0.3944], ["S", "2a", 0.4144, 0.4247, 0.3934], ["S", "2a", 0.4761, 0.0928, 0.078], ["S", "2a", 0.4775, 0.7565, 0.0861], ["S", "2a", 0.48, 0.4231, 0.083]]}}, "notes_on_the_results": {"notes": ["The crystal's relaxation moved far from the starting structure.", "Through its 7 to 8 S, each Y shares faces with 0 to 2 Y and 0 to 2 Cu, edges with 2 to 5 Y, 0 to 2 Cu and 1 Si, and corners with 4 to 6 Y, 1 to 3 Cu and 2 Si. Through its 5 S, Cu1 shares faces with 3 Y and 1 Cu, edges with 2 Y and 1 Cu, and corners with 4 Y. Through its 6 S, Cu2 shares faces with 5 Y and 1 Cu, an edge with 1 Y, and corners with 3 Y and 1 Cu (Cu–S–Cu 88°). Through its 4 S, Cu3 shares edges with 4 Y and 1 Cu, and corners with 5 Y and 1 Cu (Cu–S–Cu 88°). Through their 4 S, Si1 and Si2 each share edges with 3 Y, and corners with 5 Y. Through its 4 S, Si3 shares edges with 2 Y, and corners with 6 Y.", "The formation energy is relative to hcp Y (ferromagnetic in r²SCAN, unlike the real metal; the moments lower that metal by about 40 meV per Y atom), fcc Cu, diamond Si and orthorhombic S₈.", "No other structure of this formula was found to lie lower.", "Calculated moments can open a gap as narrow as this crystal's in one that is really a metal, as r²SCAN's do in TaSe₂, though a real gap may also be wider."]}, "run_times": {"relaxation_and_ground_state": ["The learned potential PET-MAD, first guess at the structure, which DFT may not use (70 atoms): 19 s on 4 vCPUs (AMD EPYC).", "r²SCAN single point, 23 runs: from 25 s (70 atoms, 8 k-points, light settings) to 7.1 min (140 atoms, 16 k-points, spin-polarised) on 16 vCPUs, summing to 45 min.", "r²SCAN relaxation (70 atoms, 32 k-points, spin-polarised, 16 steps): 21 min on 16 vCPUs (Intel Xeon).", "r²SCAN single point with band energies, 2 runs (140 atoms, 16 k-points, spin-polarised): 11 min (bands at 19 k-points) and 28 min (bands at 68 k-points) on 16 vCPUs (Intel Xeon).", "Together these used 28 vCPU-hours."]}}